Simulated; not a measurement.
{"material": "amorphous SiO₂/largely crystalline HfO₂ with an oxide layer of 75% Mg and 25% Ca", "family": "dipole layers between amorphous silica and largely crystalline hafnia", "design": {"dopant": "Mg", "codopant": "Ca", "share": 25}, "added_cations_1e14_per_cm2": {"Ca": 1.81, "Mg": 5.44}, "method": "Learned potentials made this structure. NEP89 quenched the two films, and PET-MAD relaxed them, and then, with every mass set to 25 u, melted the middle of the stack at 5000 K, held it at 3200 K for 4.5 ps, cooled it to 1400 K in 9 ps and then to 100 K, and relaxed it. r²SCAN at 500 eV (PAW, Γ point, dipole correction) then relaxed it for up to 12 steps, towards 0.12 eV/Å. Atoms tagged 0 stayed where the potentials put them, and those tagged 2 moved as one body. The undoped stacks' and crystalline oxides' values were calculated beforehand in the DFT code, with the same PAW files. A threshold shift is the vacuum step of a blank, which is the same stack with a layer of HfO₂, less this stack's.", "check_against_measurements": "This method missed its check: for six elements, differences between mean shifts were 0.32 V off, where 0.25 was allowed and predicting no change gives 0.44. That supports a large change's direction, and not its size. The other quantities are unchecked. No measured shift was compared for Ca.", "limits": "There is no silicon channel, gate metal or fixed charge, and the layer was put at the interface by hand. The potentials have no explicit long-range electrostatics. PET-MAD's energies favour large dipoles more than r²SCAN's do, so it probably exaggerates differences between layers. The slab's free faces can set its gap. The melt's height is fixed by an assumed volume for each oxide, which the added thickness mostly repeats.", "note": "This is one small glass. Its step scatters from glass to glass by 0.6 to 1.2 V, depending on the layer, so only the mean of many is a prediction. A state's shares are as the DFT code divides it among the atoms, and another division would give other shares.", "zero_of_the_shifts": "The blank only adds HfO₂ to HfO₂, which should shift nothing, yet its vacuum step lies 0.26 ± 0.05 V from that of the stack with no layer, for an unknown cause. So the zero of these shifts is unsure by about that much, and those from the blank were mostly more negative than the measured ones.", "threshold_shift_of_all_cells_V": {"mean": -0.391, "standard_error": 0.074, "cells": 128, "mean_from_the_stack_with_no_layer": -0.126}, "r2SCAN": {"vacuum_step_hafnia_less_silica_eV": 1.006, "slab_gap_eV": 2.994, "highest_filled_state_shares": {"O": 0.96, "Si": 0.0, "Hf": 0.04, "Mg": 0.0, "Ca": 0.0}, "lowest_empty_state_shares": {"O": 0.67, "Si": 0.21, "Hf": 0.04, "Mg": 0.06, "Ca": 0.02}, "threshold_shift_V": -2.108, "largest_force_left_eV_per_angstrom": 0.089, "dopants": {"Ca": {"effective_coordination_number": 5.01, "oxygen_bond_angstrom": 2.339, "share_of_its_oxygens_on_Si": 0.8, "share_of_its_oxygens_on_Hf": 0.5}, "Mg": {"effective_coordination_number": 4.34, "oxygen_bond_angstrom": 2.04, "share_of_its_oxygens_on_Si": 0.62, "share_of_its_oxygens_on_Hf": 0.5}}, "Si_O_Si_bridges": 40, "oxygens_on_one_Si": 16, "O_O_bonds": 0}, "structure_from_the_learned_potentials": {"cell_angstrom": [10.5, 10.5, 28.0], "elements": "O Si O Si O O Si Si O Si O Si O O O O Si O O O O Si Si O O O Si O O O O O Si O O O O Si O O O O Si O O Si Si Si O O O Si O O Si O O O O O O Si Si O O O O O Si Si Si Si O O O O O Hf O Hf O Hf O O O O Hf O O O Hf O O O Hf Hf O O O O O Hf O O O Hf O O O O O Hf Hf Hf Hf Hf Hf O O Hf O O O O Hf Hf O Hf O O Hf O Hf O O O O Hf Hf Hf O O O O Mg O Ca Mg O O Ca O O O Mg O Mg Mg O Mg", "tags": "1100011110000011101010000110011010101000100101000000110010011111111111001212111211112212122112111112212212221221121221222122121222221111221212111111111111111111", "positions_angstrom": [[10.091, 0.574, 14.061], [6.011, 1.439, 13.622], [5.775, 4.204, 5.485], [0.482, 7.724, 6.128], [7.397, 4.171, 7.495], [2.47, 3.37, 9.753], [6.969, 1.242, 10.654], [1.148, 8.833, 12.027], [6.392, 6.085, 14.221], [7.151, 4.893, 6.048], [1.87, 5.605, 8.363], [2.647, 4.184, 8.374], [4.549, 8.046, 6.386], [10.038, 4.964, 7.36], [6.842, 2.452, 9.568], [5.861, 8.458, 15.0], [4.983, 6.442, 9.896], [0.224, 9.252, 5.584], [8.062, 7.85, 9.732], [6.677, 8.81, 7.499], [3.558, 3.284, 12.073], [1.114, 0.074, 6.036], [10.056, 5.0, 5.728], [2.691, 8.866, 8.289], [0.391, 0.531, 7.404], [9.185, 5.541, 12.239], [2.79, 4.246, 11.061], [0.072, 7.45, 7.704], [1.223, 1.496, 5.255], [10.237, 6.134, 9.91], [0.45, 1.936, 11.942], [8.544, 4.627, 5.224], [3.171, 9.05, 9.841], [0.797, 4.043, 5.248], [1.946, 1.895, 14.029], [3.434, 2.932, 5.539], [6.959, 10.321, 9.822], [5.918, 7.465, 7.017], [4.088, 4.281, 7.638], [10.306, 6.548, 5.246], [3.954, 9.284, 17.446], [8.363, 1.619, 7.59], [0.286, 5.98, 8.384], [9.733, 3.643, 10.485], [2.669, 10.062, 6.09], [6.016, 7.572, 13.628], [9.507, 0.617, 8.212], [7.537, 9.067, 8.844], [5.611, 6.534, 8.309], [2.092, 7.518, 6.076], [8.942, 9.605, 8.317], [4.738, 3.371, 6.442], [4.641, 0.526, 13.754], [10.036, 1.11, 9.638], [7.131, 2.637, 7.979], [1.788, 3.089, 7.502], [6.096, 5.943, 10.932], [5.706, 2.26, 7.212], [6.842, 6.506, 6.08], [4.519, 7.53, 12.939], [3.58, 10.449, 10.437], [9.764, 2.071, 10.89], [3.128, 7.307, 13.767], [3.717, 5.434, 10.362], [1.354, 4.883, 11.593], [4.33, 7.927, 10.091], [1.806, 7.648, 12.894], [1.649, 8.62, 10.47], [0.862, 1.038, 13.224], [10.299, 5.002, 11.176], [1.808, 2.898, 5.864], [3.081, 8.616, 6.724], [3.115, 8.334, 15.047], [2.153, 8.909, 22.772], [0.982, 9.234, 16.76], [5.653, 8.907, 22.768], [9.15, 5.262, 19.043], [0.419, 6.26, 18.679], [2.19, 0.13, 19.053], [3.904, 2.51, 22.334], [4.848, 2.869, 17.778], [4.078, 0.682, 18.398], [1.719, 7.903, 18.908], [4.054, 6.337, 17.037], [3.906, 3.979, 20.943], [7.405, 3.978, 20.952], [4.491, 9.968, 15.525], [2.162, 6.466, 22.717], [6.91, 7.92, 17.725], [0.403, 3.982, 20.956], [7.402, 2.505, 22.339], [7.709, 1.818, 17.216], [9.083, 7.083, 14.931], [9.152, 6.465, 22.724], [6.493, 3.16, 16.445], [0.455, 9.573, 18.632], [5.843, 0.309, 16.603], [8.215, 3.398, 15.163], [2.129, 5.057, 19.075], [2.157, 3.658, 22.764], [7.407, 1.253, 20.753], [8.942, 1.421, 15.636], [3.911, 6.508, 20.758], [0.395, 1.256, 20.758], [2.637, 3.937, 16.57], [5.656, 5.097, 21.24], [0.401, 9.228, 20.958], [7.406, 6.506, 20.762], [7.386, 0.81, 14.116], [3.902, 9.227, 20.952], [9.151, 3.657, 22.772], [1.884, 2.238, 15.963], [3.88, 4.692, 18.189], [3.904, 7.759, 22.345], [2.602, 7.875, 17.11], [0.403, 7.761, 22.352], [9.153, 5.098, 21.248], [9.663, 7.791, 18.269], [5.654, 1.214, 22.704], [7.403, 7.758, 22.348], [3.902, 1.253, 20.752], [9.077, 10.282, 19.006], [7.405, 9.225, 20.954], [5.654, 6.463, 22.718], [8.969, 5.209, 14.375], [0.402, 2.51, 22.342], [5.761, 10.432, 19.118], [5.654, 10.341, 21.235], [0.405, 6.508, 20.766], [9.151, 8.909, 22.776], [2.152, 10.345, 21.241], [5.65, 3.656, 22.765], [7.394, 6.204, 18.657], [0.119, 1.809, 16.604], [8.645, 9.907, 16.196], [0.188, 4.519, 14.634], [2.151, 1.218, 22.709], [9.151, 10.345, 21.242], [7.374, 10.001, 17.855], [2.156, 5.098, 21.242], [1.696, 10.253, 12.627], [9.149, 1.215, 22.715], [10.056, 8.748, 11.847], [5.655, 5.294, 19.134], [3.746, 1.184, 11.906], [5.898, 1.497, 11.89], [4.974, 4.708, 13.11], [7.729, 6.828, 11.333], [3.252, 0.959, 16.463], [6.874, 5.11, 16.903], [8.624, 9.276, 13.77], [8.359, 1.515, 11.464], [7.115, 8.132, 12.626], [3.131, 5.761, 14.158], [10.045, 8.33, 9.855], [1.056, 6.486, 16.724], [5.912, 6.811, 16.228], [9.873, 8.117, 16.335], [5.691, 2.839, 14.443], [1.753, 5.246, 15.407]]}, "structure_after_r2SCAN": {"cell_angstrom": [10.5, 10.5, 28.0], "elements": "O Si O Si O O Si Si O Si O Si O O O O Si O O O O Si Si O O O Si O O O O O Si O O O O Si O O O O Si O O Si Si Si O O O Si O O Si O O O O O O Si Si O O O O O Si Si Si Si O O O O O Hf O Hf O Hf O O O O Hf O O O Hf O O O Hf Hf O O O O O Hf O O O Hf O O O O O Hf Hf Hf Hf Hf Hf O O Hf O O O O Hf Hf O Hf O O Hf O Hf O O O O Hf Hf Hf O O O O Mg O Ca Mg O O Ca O O O Mg O Mg Mg O Mg", "tags": "1100011110000011101010000110011010101000100101000000110010011111111111001212111211112212122112111112212212221221121221222122121222221111221212111111111111111111", "positions_angstrom": [[10.207, 0.509, 13.999], [6.124, 1.395, 13.612], [5.775, 4.204, 5.485], [0.482, 7.724, 6.128], [7.397, 4.171, 7.495], [2.494, 3.376, 9.752], [7.016, 1.258, 10.651], [1.218, 8.79, 12.016], [6.501, 6.05, 14.134], [7.151, 4.893, 6.048], [1.87, 5.605, 8.363], [2.647, 4.184, 8.374], [4.549, 8.046, 6.386], [10.038, 4.964, 7.36], [6.857, 2.467, 9.564], [6.048, 8.428, 14.948], [5.008, 6.446, 9.9], [0.224, 9.252, 5.584], [8.081, 7.847, 9.716], [6.677, 8.81, 7.499], [3.642, 3.286, 12.039], [1.114, 0.074, 6.036], [10.056, 5.0, 5.728], [2.691, 8.866, 8.289], [0.391, 0.531, 7.404], [9.249, 5.487, 12.24], [2.85, 4.254, 11.056], [0.072, 7.45, 7.704], [1.223, 1.496, 5.255], [10.253, 6.128, 9.913], [0.515, 1.928, 11.922], [8.544, 4.627, 5.224], [3.207, 9.055, 9.834], [0.797, 4.043, 5.248], [2.098, 1.83, 13.947], [3.434, 2.932, 5.539], [6.989, 10.339, 9.812], [5.918, 7.465, 7.017], [4.088, 4.281, 7.638], [10.306, 6.548, 5.246], [4.179, 9.249, 17.397], [8.363, 1.619, 7.59], [0.286, 5.98, 8.384], [9.823, 3.636, 10.438], [2.669, 10.062, 6.09], [6.126, 7.545, 13.569], [9.507, 0.617, 8.212], [7.537, 9.067, 8.844], [5.611, 6.534, 8.309], [2.092, 7.518, 6.076], [8.942, 9.605, 8.317], [4.738, 3.371, 6.442], [4.752, 0.491, 13.729], [10.067, 1.091, 9.628], [7.131, 2.637, 7.979], [1.788, 3.089, 7.502], [6.129, 5.924, 10.906], [5.706, 2.26, 7.212], [6.842, 6.506, 6.08], [4.629, 7.567, 12.887], [3.628, 10.465, 10.399], [9.831, 2.072, 10.874], [3.257, 7.309, 13.732], [3.73, 5.453, 10.323], [1.414, 4.891, 11.584], [4.377, 7.944, 10.065], [1.904, 7.64, 12.897], [1.706, 8.584, 10.458], [0.966, 1.002, 13.175], [10.363, 4.986, 11.173], [1.808, 2.898, 5.864], [3.081, 8.616, 6.724], [3.284, 8.32, 15.009], [2.386, 8.869, 22.693], [1.2, 9.196, 16.704], [5.887, 8.867, 22.689], [9.378, 5.213, 18.955], [0.638, 6.209, 18.62], [2.411, 0.094, 18.985], [4.138, 2.469, 22.255], [5.053, 2.816, 17.753], [4.286, 0.665, 18.374], [1.94, 7.864, 18.848], [4.277, 6.301, 16.969], [4.14, 3.939, 20.864], [7.639, 3.938, 20.874], [4.687, 9.938, 15.522], [2.396, 6.426, 22.638], [7.137, 7.891, 17.657], [0.636, 3.942, 20.877], [7.636, 2.465, 22.26], [7.936, 1.76, 17.205], [9.2, 7.011, 14.938], [9.386, 6.425, 22.645], [6.697, 3.075, 16.448], [0.679, 9.531, 18.578], [6.054, 0.322, 16.535], [8.38, 3.293, 15.096], [2.359, 5.026, 18.987], [2.39, 3.618, 22.685], [7.641, 1.213, 20.674], [9.137, 1.369, 15.601], [4.145, 6.467, 20.679], [0.629, 1.216, 20.679], [2.858, 3.896, 16.482], [5.89, 5.056, 21.162], [0.634, 9.187, 20.88], [7.64, 6.465, 20.683], [7.502, 0.746, 14.055], [4.135, 9.187, 20.873], [9.385, 3.616, 22.693], [2.104, 2.2, 15.891], [4.113, 4.671, 18.137], [4.138, 7.718, 22.266], [2.822, 7.837, 17.072], [0.636, 7.721, 22.273], [9.387, 5.057, 21.169], [9.879, 7.742, 18.229], [5.888, 1.173, 22.625], [7.637, 7.717, 22.269], [4.136, 1.212, 20.674], [9.299, 10.238, 18.933], [7.639, 9.185, 20.875], [5.888, 6.423, 22.639], [9.094, 5.142, 14.381], [0.635, 2.469, 22.263], [5.97, 10.387, 19.043], [5.888, 10.301, 21.156], [0.639, 6.468, 20.688], [9.385, 8.868, 22.697], [2.385, 10.304, 21.162], [5.884, 3.615, 22.686], [7.636, 6.18, 18.593], [0.327, 1.787, 16.504], [8.83, 9.861, 16.138], [0.328, 4.487, 14.586], [2.385, 1.177, 22.63], [9.385, 10.305, 21.163], [7.592, 9.976, 17.829], [2.39, 5.058, 21.163], [1.779, 10.23, 12.544], [9.383, 1.174, 22.636], [10.127, 8.694, 11.848], [5.893, 5.258, 19.045], [3.802, 1.149, 11.944], [5.958, 1.503, 11.881], [5.065, 4.614, 13.176], [7.788, 6.763, 11.31], [3.449, 0.933, 16.423], [7.12, 5.048, 16.813], [8.684, 9.205, 13.822], [8.41, 1.558, 11.438], [7.229, 8.099, 12.569], [3.262, 5.753, 14.088], [10.06, 8.335, 9.876], [1.255, 6.467, 16.653], [6.137, 6.774, 16.186], [10.104, 8.043, 16.297], [5.831, 2.792, 14.436], [1.912, 5.204, 15.36]]}, "run_times": ["melt and quench of 2 cells with the learned potential PET-MAD, 64 runs (160 atoms): 2,763 to 6,867 s each on 4 vCPUs (AMD EPYC).", "r²SCAN relaxation, 128 runs (160 atoms): 96 to 1,149 s each on 16 vCPUs (AMD EPYC, Intel Xeon).", "HSE06 single point, 4 runs (160 atoms): 396 to 776 s each on 16 vCPUs (AMD EPYC, Intel Xeon)."]}